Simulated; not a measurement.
{"material": "amorphous Si₇₅Al₂₅ oxynitride with 51% N", "nominal_atomic_percent": {"Al": 10.02, "N": 30.55, "O": 29.35, "Si": 30.07}, "how_its_cells_were_made": "The learned potential PET-MAD-S 1.6 cooled 6 melts of about 99 atoms (starting temperature 3700 to 4300 K) at 82 to 94 K/ps, with its pressure corrected to DFT's, to 45% of their starting temperature, and then to 300 K in a few ps. VASP, in r²SCAN+rVV10 without spin, then relaxed each glass's atoms and volume at 0 K. Springs kept the hot anions from pairing. So fast a quench leaves more disorder than a real glass has, and the composition may really crystallise or unmix.", "cells": 6, "density": {"method": "The volume that VASP's r²SCAN+rVV10 gave after the learned potential's quench.", "known_error": "It was 4% from the measured density (root mean square) in 45 oxide glasses and dense films.", "g_per_cm3": 2.87}, "thermal_conductivity": {"method": "Calculated by the harmonic theory of Allen and Feldman, in r²SCAN+rVV10 without spin, by our plane-wave PAW DFT code. That relaxed each cell's atoms again at its volume, to 0.003 eV/Å, and found its force constants by perturbation theory, at 500 eV and Γ. They were interpolated to 4×4×4 wavevectors, with the long-ranged forces of the Born charges. A mode's diffusivity sums its couplings to the others by the heat flux, and we gave that sum's delta function a Gaussian's standard deviation of 1.7 meV, which is four spacings of the lower half of the modes. The modes have Bose–Einstein statistics, and the structure is frozen at every temperature. Anharmonicity, the long free paths of sound waves, any electrons' heat and a film's interfaces are left out.", "known_error": "It usually reads low, and it failed its check on films. For about 55 bulk oxide glasses at room temperature, it gave a median 0.8 of the measured value, and 0.65 to 1.1 for eight in ten. About a quarter of those were measured as diffusivities, which we multiplied by our own heat capacities. For 19 oxide and nitride films the median was 0.8 too, but that range was 0.5 to 1.6, and it predicted the changes between one laboratory's films no better than assuming none. In–Zn and In–Ga–Zn oxides read 0.45 to 0.75, and no oxide of Hf or Zr could be checked. Other temperatures are nearly unchecked, and the cold values can be much lower still, as Si₃N₄'s was at 100 K.", "numerical_tests": "In tests on three to fourteen oxide cells each, other k-points, a higher cutoff or HSE06 moved the value at 300 K by under 2%. Twice the atoms moved Al₂O₃'s by 2%, and SiO₂'s by −1 ± 8%. VASP's force constants, with our own sum, agreed within 3% in two cells.", "cautions": ["Some of these results are doubtful; see the notes after them."], "at_300_k_w_per_m_k": 1.22, "its_standard_error_over_the_cells": 0.03, "by_cell_at_300_k_w_per_m_k": {"1": 1.24, "2": 1.11, "3": 1.22, "4": 1.2, "5": 1.25, "6": 1.32}, "thermal_diffusivity_at_300_k_mm2_per_s": 0.593, "by_temperature_w_per_m_k": {"100 K": 0.474, "150 K": 0.747, "200 K": 0.954, "250 K": 1.11, "300 K": 1.22, "400 K": 1.38, "500 K": 1.48, "600 K": 1.54}, "notes_on_the_results": {"cautions": ["In cells 2, 3, 4, 5 and 6, halving or doubling the Gaussian changes the value at 100 K by 10 to 13%."]}}, "minimum_thermal_conductivity": {"method": "Cahill and Pohl's formula, for comparison, with the speeds of sound from Voigt's averages of VASP's r²SCAN+rVV10 elastic constants. For those a learned potential proposed how the ions follow a strain.", "known_error": "For about 75 oxides and nitrides, the value at 300 K was a median 1.0 times the measured one, and 0.7 to 1.6 for eight in ten. Such cells' Young's moduli average about a fifth under the measured ones, so the speeds are probably a tenth low.", "longitudinal_and_transverse_speeds_km_per_s": [8.63, 4.94], "at_300_k_w_per_m_k": 1.5, "at_high_temperature_w_per_m_k": 2.0}, "thermodynamics": {"method": "Our harmonic sums over the same r²SCAN+rVV10 modes of our DFT code, at constant volume.", "known_error": "They weren't checked against measurements. They leave out anharmonicity, expansion, the glass transition and the configurational entropy.", "heat_capacity_j_per_g_k": {"100 K": 0.198, "150 K": 0.355, "200 K": 0.496, "250 K": 0.618, "300 K": 0.72, "400 K": 0.872, "500 K": 0.972, "600 K": 1.04}, "vibrational_entropy_at_300_k_j_per_k_and_mole_of_atoms": 11.6, "zero_point_energy_mev_per_atom": 105.0}, "vibrations": {"method": "Our sums over the same harmonic r²SCAN+rVV10 modes and Allen–Feldman diffusivities of our DFT code, with the cells pooled. A participation ratio is 1 where all atoms share a mode's energy equally.", "known_error": "They weren't checked against measurements. In four cells of various glasses, VASP's wavenumbers agreed within about 5 cm⁻¹ (root mean square). So small a cell describes the lowest band poorly, and overstates a localised mode's participation ratio.", "columns": ["per cent of the modes", "their mean diffusivity in mm²/s", "per cent of the conductivity at 300 K", "their mean participation ratio at Γ", "per cent of the infrared intensity at Γ, by the Born charges of every cell"], "by_wavenumber_per_cm": {"0 to 100": [1.7, 1.734, 8.5, 0.37, 0.1], "100 to 200": [9.3, 0.826, 21.3, 0.45, 0.8], "200 to 300": [12.6, 0.704, 22.9, 0.46, 1.9], "300 to 400": [13.7, 0.628, 19.8, 0.48, 4.4], "400 to 500": [11.7, 0.508, 12.0, 0.47, 6.8], "500 to 600": [8.2, 0.432, 6.0, 0.41, 6.4], "600 to 700": [8.4, 0.342, 4.0, 0.36, 8.1], "700 to 800": [8.7, 0.228, 2.2, 0.29, 15.1], "800 to 900": [7.3, 0.212, 1.3, 0.22, 18.0], "900 to 1000": [7.2, 0.207, 1.0, 0.18, 18.7], "1000 to 1100": [6.6, 0.25, 0.8, 0.17, 12.4], "1100 to 1200": [3.9, 0.245, 0.4, 0.11, 5.6], "1200 to 1300": [0.8, 0.075, 0.0, 0.02, 1.6], "1300 to 1400": [0.1, 0.038, 0.0, 0.02, 0.1]}}, "dielectric_response": {"method": "Perturbation theory in r²SCAN+rVV10 by our DFT code, on a shifted 2×2×2 mesh, with the ions' part from the harmonic modes at Γ. One soft mode can dominate that part in a cell, so these are medians over every cell.", "known_error": "These weren't themselves checked against measurements. In 356 oxide cells both constants were a median 2% above those of a method in VASP, whose static constant erred by about 25% against measured oxides. That one was 1.6 to 1.8 times too high for five of nine films with much La or Zr, and only 0.4 to 0.6 of the four highest measured constants, those of Nb₂O₅, SrTa₂O₆, LaLuO₃ and a bismuth borate.", "electronic_dielectric_constant": 3.24, "static_dielectric_constant": 7.15, "mean_born_charges_e": {"Al": 2.76, "N": -2.23, "O": -1.91, "Si": 3.22}}, "run_times": ["r²SCAN+rVV10 relaxation, perturbation theory with a field and Allen–Feldman sums in our DFT code, 6 runs (97 to 102 atoms): 267 to 419 s each on 16 vCPUs (AMD EPYC)."]}